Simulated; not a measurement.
{"formula": "Sr2Al7", "space_group": "P-3m1", "property": "plasma frequency and Fermi velocity", "method": {"name": "r²SCAN", "program": "The DFT code and BoltzTraP2 26.3.1", "known_error": "In our tests on 28 metals, its plasma frequencies missed the measured ones by 13% in the median and were mostly too high, most of all in the magnets Fe and FeSn, at 1.7 and 2.6 times the measured."}, "notes": ["BoltzTraP2 interpolated the bands from 885 irreducible k-points. The sums over the Fermi surface are at 300 K, without spin–orbit coupling. The plasma frequency is Drude's, unscreened. All electrons are taken to have one mean free path λ, which isn't calculated. Correlations that make electrons heavier are left out."], "structure": {"cell": {"a": 6.033, "c": 6.25}, "sites": [["Sr", "2d", "1/3", "2/3", 0.1319], ["Al", "1a", 0, 0, 0], ["Al", "6i", 0.1745, 0.8255, 0.6577]], "relaxed_in": "r²SCAN", "starting_structure": "a calculated one from the Open Quantum Materials Database"}, "values": {"plasma_frequency_eV": 4.14, "rms_fermi_velocity_1e5_m_per_s": 5.91, "resistivity_times_mean_free_path_1e-16_ohm_m2": 18.2, "lowest_plasma_frequency_eV": 2.82, "highest_plasma_frequency_eV": 4.67, "resistivity_times_mean_free_path_along_best_axis_1e-16_ohm_m2": 14.6, "resistivity_times_mean_free_path_along_worst_axis_1e-16_ohm_m2": 35.2}, "ground_state": {"method": "r²SCAN", "program": "dft", "energy_above_hull_meV_per_atom": 74, "magnetic_order": "none"}, "notes_on_the_results": {"notes": ["The plasma frequency is 4.67 eV in the ab plane and 2.82 along c, with a root mean square of 4.14. On their own k-mesh, these sums have 0.41 states per eV and atom at the Fermi level.", "The resistivity times λ is 14.6 × 10⁻¹⁶ Ω m² in the ab plane and 35.2 along c, with a harmonic mean of 18.2."]}, "run_times": {"this_property": ["r²SCAN single point with band energies (9 atoms, 336 k-points, bands at 62 k-points): 10 s on 4 vCPUs (AMD EPYC).", "r²SCAN single point with band energies, 6 runs (9 atoms, 336 k-points): from 6 s (bands at 320 k-points) to 14 s (bands at 885 k-points) on 16 vCPUs (AMD EPYC), summing to 58 s.", "BoltzTraP2, band interpolation and Boltzmann transport, 4 runs (9 atoms): from 5 s (4 bands, 62 irreducible k-points) to 9 s (5 bands, 885 irreducible k-points) on 4 vCPUs (AMD EPYC), summing to 26 s.", "Together these used 18 vCPU-minutes."]}}